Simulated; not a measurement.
{"formula": "C27H18Br2", "space_group": "C2", "property": "relaxed structure and formation energy", "method": {"name": "r²SCAN+rVV10", "program": "dft", "known_error": "On molecular and organic crystals with hydrogen in our tests, none with a Hubbard U, it put 14 formation energies 0.1 eV per atom below their measured enthalpies, and made volumes 5% too small, on average. Its competing phases and elements may have used any of our builds. Put on one zero, their energies agreed within 0.13 meV per atom in nine of ten, but about one magnetic run in fifty ended in another state."}, "notes": ["The hull is built from a list of measured and predicted phases of these elements, in the same method. Most of those were relaxed by a learned potential and then loosely by DFT, which in a few left the potential's cell as it was.", "The formation energy leaves out zero-point energy, which matters with so much hydrogen.", "The cohesive energy is relative to free atoms, and not to free molecules.", "An organic compound can lie far above the hull and still keep, since its bonds change only over high barriers.", "The groups are judged by their atoms' distances, and leave out bonds to metals.", "A label such as C1 counts that element's sites, in the structure's order.", "The formation energy is relative to graphite, H₂ molecules and solid Br₂.", "Our list of phases has no other structure of this formula, so none was compared.", "In a crystal of molecules, the gap in r²SCAN+rVV10 was typically 35 to 45% narrower than by G₀W₀ in our tests."], "structure": {"cell": {"a": 14.291, "b": 7.657, "c": 10.211, "beta": 106.8}, "sites": [["C", "2a", 0, 0, 0], ["C", "4c", 0.0159, 0.7046, 0.8012], ["C", "4c", 0.0138, 0.8785, 0.2224], ["C", "4c", 0.0187, 0.5765, 0.2971], ["C", "4c", 0.0264, 0.0096, 0.8874], ["C", "4c", 0.0801, 0.9184, 0.3485], ["C", "4c", 0.0846, 0.6207, 0.422], ["C", "4c", 0.0989, 0.1406, 0.8726], ["C", "4c", 0.1155, 0.7926, 0.4483], ["C", "4c", 0.1299, 0.2723, 0.9711], ["C", "4c", 0.1378, 0.1362, 0.7619], ["C", "4c", 0.1992, 0.3936, 0.9603], ["C", "4c", 0.2076, 0.258, 0.7517], ["C", "4c", 0.2388, 0.3866, 0.8507], ["H", "4c", 0.0065, 0.4432, 0.7239], ["H", "4c", 0.0677, 0.6717, 0.8986], ["H", "4c", 0.0992, 0.2787, 0.0566], ["H", "4c", 0.1117, 0.5226, 0.5004], ["H", "4c", 0.1139, 0.0365, 0.684], ["H", "4c", 0.1675, 0.8279, 0.5448], ["H", "4c", 0.2069, 0.9816, 0.1575], ["H", "4c", 0.2222, 0.4947, 0.0372], ["H", "4c", 0.2381, 0.2512, 0.6662], ["Br", "4c", 0.1282, 0.1506, 0.3835]], "relaxed_in": "r²SCAN+rVV10", "before_relaxation": {"source": "a measured one from the Crystallography Open Database", "space_group": "C2", "cell": {"a": 14.794, "b": 7.687, "c": 10.297, "beta": 107.15}, "sites": [["C", "2a", 0, 0, 0], ["C", "4c", 0.0158, 0.7039, 0.7977], ["C", "4c", 0.0159, 0.876, 0.222], ["C", "4c", 0.0192, 0.5791, 0.3019], ["C", "4c", 0.0258, 0.0072, 0.888], ["C", "4c", 0.082, 0.9171, 0.3427], ["C", "4c", 0.0862, 0.6253, 0.4215], ["C", "4c", 0.0973, 0.1355, 0.8724], ["C", "4c", 0.1185, 0.7937, 0.4437], ["C", "4c", 0.1308, 0.2641, 0.9699], ["C", "4c", 0.1344, 0.1261, 0.7629], ["C", "4c", 0.1996, 0.3806, 0.9584], ["C", "4c", 0.2037, 0.2425, 0.7527], ["C", "4c", 0.2362, 0.37, 0.8501], ["H", "4c", 0.0029, 0.4626, 0.7121], ["H", "4c", 0.0617, 0.672, 0.8802], ["H", "4c", 0.1063, 0.2722, 0.0452], ["H", "4c", 0.1104, 0.5396, 0.4894], ["H", "4c", 0.1121, 0.0398, 0.695], ["H", "4c", 0.1647, 0.8251, 0.526], ["H", "4c", 0.2165, 0.9497, 0.1575], ["H", "4c", 0.2215, 0.4681, 0.0255], ["H", "4c", 0.229, 0.2346, 0.6781], ["Br", "4c", 0.1297, 0.148, 0.3734]]}}, "values": {"formation_energy_eV_per_atom": 0.074, "energy_above_hull_meV_per_atom": 206, "cohesive_energy_eV_per_atom": 5.31, "band_gap_eV": 3.31, "gap_is_direct": true, "least_direct_gap_eV": 3.31, "density_g_per_cm3": 1.56, "volume_Å3_per_atom": 11.38, "magnetic_order": "none", "covalent_groups_of_non_metals_per_formula_unit": {"C27H18Br2": 1}, "dimensions_of_bonding": 0, "is_polar": true, "nearest_neighbours_Å": {"C–H": 1.08, "C–C": 1.31, "C–Br": 1.9}, "neighbours": {"C1": "2 C at 1.31 Å (174° apart)", "C2, C4, C7, C9, C10, C11, C12, C13 and C14": "1 H at 1.08 to 1.09 Å and 2 C at 1.38 to 1.40 Å (C–C–C 119 to 121°)", "C3 and C8": "3 C at 1.39 to 1.49 Å", "C5": "3 C (1 at 1.31, 1 at 1.48 and 1 at 1.49 Å)", "C6": "2 C at 1.39 Å (122° apart) and 1 Br at 1.90 Å", "H1, H2, H3, H4, H5, H6, H7, H8 and H9": "1 C at 1.08 to 1.09 Å", "Br": "1 C at 1.90 Å"}, "lowest_mixture_of_other_formulas": [{"formula": "C", "share_of_atoms": 0.489}, {"formula": "CH4", "space_group": "I-43m", "share_of_atoms": 0.425, "formation_energy_eV_per_atom": -0.258, "structure_is_from": "the Materials Project"}, {"formula": "HBr", "space_group": "Cmc2_1", "share_of_atoms": 0.085, "formation_energy_eV_per_atom": -0.264, "structure_is_from": "the Materials Project"}], "energy_above_that_mixture_meV_per_atom": 206}, "measured": ["Measured at 153 K: a = 14.794 Å, b = 7.687 Å, c = 10.297 Å and β = 107.15° (Journal of the American Chemical Society, 2009; COD 4104783). The relaxed volume is 4.4% smaller. In the measured cell, the relaxed fractional coordinates put every atom but H within 0.12 Å of its measured place, and every H within 0.26 Å. A measured place of H is often rough, above all where it was found with X-rays, which hardly see H and put it too near the atom that it is bonded to.", "Measured: volume 11.90 Å³/atom (153 K, diffraction)."], "notes_on_the_results": {"notes": ["DFT reaches this structure both by itself and after a learned potential has taken the relaxation's first steps. No distortion of lower symmetry was looked for, except any that an order of spins or orbitals brings, so the crystal may be unstable against one.", "The strongest bonds, judged by their lengths, form separate C₂₇H₁₈Br₂ groups, and the shortest contact between those is H–H at 2.41 Å. Between atoms other than H it is C–C at 3.26 Å.", "No moments survive from a start with parallel spins.", "The band gap is direct, at Γ."]}, "run_times": {"relaxation_and_ground_state": ["The learned potential PET-MAD, first guess at the structure, which DFT may not use (47 atoms): 27 s on 4 vCPUs (Intel Xeon).", "r²SCAN+rVV10 single point, 2 runs (47 atoms, 18 k-points, spin-polarised): 14 s each on 16 vCPUs (AMD EPYC).", "r²SCAN+rVV10 relaxation, 5 runs (47 atoms): from 9 s (18 k-points, 2 steps) to 27 s (18 k-points, 11 steps) on 16 vCPUs, summing to 97 s.", "r²SCAN+rVV10 single point with band energies, 3 runs (47 atoms, 18 k-points): from 15 s (bands at 10 k-points) to 25 s (bands at 60 k-points) on 16 vCPUs, summing to 58 s.", "Together these used 51 vCPU-minutes."]}}